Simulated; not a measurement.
{"formula": "V3Pd7", "space_group": "C2/m", "property": "Bader charges", "method": {"name": "r²SCAN, with Bader's analysis of the density", "program": "our DFT code", "known_error": "In our tests on over 100 crystals, our DFT code's and VASP's mean charges of an element differed by 0.01 e in the median, and by about 0.3 e at most, in perchlorates, where our DFT code's match a calculation with all the electrons."}, "notes": ["Sites are numbered by element in the order of the structure's list, and are given only where an element's atoms differ by 0.05 e or more.", "A Bader charge is not an oxidation state: in a salt it's usually smaller, and in an alloy it also counts how the atoms share the space.", "Our own script averages the atoms' charges, and gives any maximum of the density on a bond between two like atoms of a non-metal or metalloid to those atoms.", "Electrons between the atoms, as in an electride, count as an atom's unless the density has a maximum there.", "The remaining notes are on the crystal's structure and ground state.", "r²SCAN can give a metal moments that are too large, or that the real one lacks, and can choose the wrong order."], "values": {"mean_charges_e": {"V": 1.18, "Pd": -0.51}, "charges_of_unlike_sites_e": {"V1": 1.25, "V2": 1.14, "Pd1": -0.44, "Pd2": -0.57, "Pd3": -0.54, "Pd4": -0.44}, "mean_basin_volumes_Å3": {"V": 10.4, "Pd": 16.4}}, "structure": {"cell": {"a": 14.006, "b": 3.888, "c": 5.48, "beta": 101.7}, "sites": [["V", "2a", 0, 0, 0], ["V", "4i", 0.1989, 0, 0.6074], ["Pd", "2c", 0, 0, 0.5], ["Pd", "4i", 0.2011, 0, 0.1103], ["Pd", "4i", 0.3957, 0, 0.6892], ["Pd", "4i", 0.4027, 0, 0.1948]], "relaxed_in": "r²SCAN", "starting_structure": "a calculated one from the Alexandria database"}, "ground_state": {"method": "r²SCAN", "program": "our DFT code", "energy_above_hull_meV_per_atom": 23, "magnetic_order": "antiferromagnetic"}, "run_times": {"this_property": ["Our DFT code, r²SCAN single point with Bader charges (20 atoms, 315 k-points, spin-polarised): 2.8 min on 16 vCPUs (AMD EPYC)."]}}